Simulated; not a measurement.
{"formula": "AlF3", "space_group": "R-3c", "property": "point defect", "of": {"defect": "interstitial Ta"}, "method": {"name": "DD-RSH-CAM supercell at one k-point, with the atoms relaxed from where r²SCAN left them after a search in PBEsol, and corrected for its size, with r²SCAN's changes of energy in a larger supercell of 152 atoms", "program": "VASP 6.6.1, with our DFT code for the band gap and the permittivities, and pydefect 0.10.1 for the correction", "known_error": "Only four levels of V to Ni in semiconductors were checked, which were 0.5 eV from measured ones on average and up to 1.2; those tests had no larger supercell, no relaxation in the hybrid and no 4d or 5d guest. This method failed a later check on impurities of many sorts, though it would have passed without the cases in Ge. It missed 6 of 24 measured levels, and we allowed at most a fifth. With each missed one put at a band edge, it was off by 19% of the gap on average, and a guess of mid-gap by 28%. That leaves out 82 more, which it hadn't settled or hadn't been run for. Of the 17 in hosts other than Ge it missed 3, and was off by 14%, against that guess's 25%."}, "notes": ["Charges from +5 to −3 were calculated, in a supercell of 64 atoms whose images lie 9.8 Å apart. There, at one mean-value k-point, away from Γ, VASP relaxed 33 defect structures with PBEsol, and then, with r²SCAN, the best at each charge that the defect held. A relaxation stops, often at its first step in the second functional, once it is predicted to gain under 4 meV more in the first or 8 meV in the second, and that gain is counted. One that runs out of steps may have up to 50 meV left. The size correction (after Kumagai and Oba) uses a static permittivity of 4.7 to 4.9 by axis.", "Only its likeliest places were calculated, so a lower one may have been missed.", "Spin–orbit coupling is left out, though it is strong in the 5d shell of Ta, so any level or spin that involves that shell is less sure.", "The remaining notes are on the crystal's structure and ground state.", "The gap of a halide in r²SCAN is typically 25 to 35% too narrow, by our tests."], "caution": "Some of these results are doubtful; see the notes after them.", "values": {"stable_charges": null, "transition_levels": null}, "structure": {"cell": {"a": 4.884, "c": 12.482}, "sites": [["Al", "6b", 0, 0, 0], ["F", "18e", 0.4136, 0, 0.25]], "relaxed_in": "r²SCAN", "starting_structure": "a measured one from the Crystallography Open Database"}, "ground_state": {"method": "r²SCAN", "program": "our DFT code", "energy_above_hull_meV_per_atom": 0, "magnetic_order": "none"}, "notes_on_the_results": {"notes": ["VASP then relaxed the perfect cell and nine of the defect's structures in DD-RSH-CAM, on the same lattice. The perfect cell's atoms moved by up to 0.13 Å, which gained 0.80 eV, and the defect's structures were given the same moves beforehand. The valence-band top is the perfect cell's highest level, moved by r²SCAN's step from its k-point to the true top. The gap of 15.63 eV is DD-RSH-CAM's by our DFT code on r²SCAN's structure, plus the 0.14 eV by which relaxing widened it at the cell's k-point. DD-RSH-CAM's share of exact exchange falls from 100% at short range to 52% at long range, which is the inverse of the crystal's electronic permittivity, and is half way between at 0.3 Å.", "With r²SCAN, VASP also relaxed the states that are stable or nearly so in a larger supercell, of 152 atoms whose images lie 12.5 Å apart, and corrected them likewise. That changed their energies by −0.25 eV at +5, +0.03 eV at +4, −0.04 eV at +3, +0.16 eV at +2, 0.00 eV at +1, −0.32 eV at 0, −0.41 eV at −1 and −0.51 eV at −2. DD-RSH-CAM wasn't run in that cell, and its energies at those charges are given the same changes. A still larger cell might move a level by up to as much again, either way.", "Its levels in DD-RSH-CAM aren't settled, since not every run finished soundly.", "Counting from the valence-band top, the study from r²SCAN's energies, in HSE06's gap of 10.5 eV, has (+5/+4) at 1.32 eV; (+4/+3) at 3.18 eV; (+3/+2) at 4.79 eV; (+2/+1) at 6.10 eV; (+1/0) at 8.23 eV; (0/−1) at 9.25 eV; (−1/−2) at 9.38 eV. That puts (+5/+4) 9.19 eV, (+4/+3) 7.33 eV, (+3/+2) 5.72 eV, (+2/+1) 4.41 eV, (+1/0) 2.28 eV, (0/−1) 1.26 eV and (−1/−2) 1.13 eV below HSE06's conduction-band bottom.", "These further numbers aren't settled. A state at a charge of +3 isn't counted, since in the hybrid even the atoms far from the defect moved a long way. If it is counted, then by DD-RSH-CAM's own states, at +5, +4, +3, +2, +1 and −2, (+5/+4) lies 3.70 eV above the valence-band top, (+4/+3) lies 5.04 eV above the valence-band top, (+3/+1) lies 6.28 eV below the conduction-band bottom and (+1/−2) lies 3.28 eV below the conduction-band bottom.", "The functionals r²SCAN and HSE06 agree that this defect can turn positive (a donor level) or negative (an acceptor level), and that it is stable at a charge of +5, +4, +3, +2, +1, 0, −1 and −2. A level counts here however deep it is, and needn't dope the crystal. The defect has no settled list of charges in DD-RSH-CAM. Of the levels that can be compared, (+3/+2) differs most: r²SCAN and HSE06 put it 46% and 45% of the way up their gaps, and differ by 1% of the gap. Levels that aren't settled in DD-RSH-CAM are left out of this comparison, and the functionals may differ more on those. These results aren't independent: each hybrid starts from r²SCAN's structures and spins and tries no other charge, and r²SCAN takes HSE06's band edges."]}, "run_times": {"this_property": ["Our DFT code, r²SCAN DFPT permittivity and Born charges with their ground state (8 atoms, 5×5×5 k-mesh, further k-points of its own for the field's response): 6 s on 4 vCPUs (AMD EPYC).", "Our DFT code, RPA@r²SCAN dielectric matrix at one q-point with its ground state (8 atoms, 9 k-points, 772 empty bands, 150 eV screening cutoff): 7 s on 4 vCPUs (AMD EPYC).", "Our DFT code, DD-RSH-CAM single point (8 atoms, 4×4×4 k-mesh): 6 s on 16 vCPUs (AMD EPYC).", "Our DFT code, DD-RSH-CAM's screened stand-in single point with band energies (8 atoms, 4×4×4 k-mesh, bands at 1 k-point): 11 s on 16 vCPUs (AMD EPYC).", "Our DFT code, r²SCAN single point (8 atoms, 5×5×5 k-mesh): 4 s on 4 vCPUs (AMD EPYC).", "Our DFT code, HSE06 single point with band energies (8 atoms, 4×4×4 k-mesh, bands at 1 k-point): 8 s on 16 vCPUs (AMD EPYC).", "Our DFT code, r²SCAN single point with band energies (8 atoms, 6×6×6 k-mesh, bands at 4 k-points): 4 s on 4 vCPUs (AMD EPYC).", "Our DFT code, r²SCAN DFPT Γ-point phonons, permittivity and Born charges with their ground state (8 atoms, 5×5×5 k-mesh, further k-points of its own for the field's response): 8 s on 16 vCPUs (AMD EPYC).", "pydefect, finite-size charge corrections, 53 runs: 1 to 4 s each on 4 vCPUs (AMD EPYC), summing to 2.1 min.", "Its runs, timed or not, include those on the perfect crystal, and the semilocal search for the defect's structures."]}}